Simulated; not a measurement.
{"formula": "TaNbRhIr", "space_group": "I-4m2", "property": "relaxed structure and formation energy", "method": {"name": "r²SCAN", "program": "dft", "known_error": "On alloys and other crystals with few anions or none in our tests, it missed measured formation enthalpies by 0.05 eV per atom and volumes by 1.5% on average. Its competing phases and elements may have used any of our builds. Put on one zero, their energies agreed within 0.13 meV per atom in nine of ten, but about one magnetic run in fifty ended in another state."}, "notes": ["A learned potential took the relaxation's first steps, and DFT finished it. No distortion of lower symmetry was looked for, except any that an order of spins or orbitals brings, so the crystal may be unstable against one.", "The values with spin–orbit coupling rest on a further run, with no atom moved. All the others leave it out.", "The hull is built from a list of measured and predicted phases of these elements, in the same method. Most of those were relaxed by a learned potential and then loosely by DFT, which in a few left the potential's cell as it was.", "In our tests the cohesive energies of 22 transition metals missed by 0.4 eV per atom on average, and a compound carries its elements' errors in proportion.", "The states at the Fermi level are averaged over about 0.1 eV.", "The formation energy is relative to bcc Ta, bcc Nb, fcc Rh and fcc Ir.", "Our list of phases has no other structure of this formula, so none was compared."], "structure": {"cell": {"a": 4.049, "c": 7.672}, "sites": [["Ta", "2a", 0, 0, 0], ["Nb", "2b", 0, 0, 0.5], ["Rh", "2c", 0, 0.5, 0.25], ["Ir", "2d", 0, 0.5, 0.75]], "relaxed_in": "r²SCAN", "before_relaxation": {"source": "a calculated one from the Alexandria database", "space_group": "I-4m2", "cell": {"a": 4.075, "c": 7.741}, "sites": [["Ta", "2a", 0, 0, 0], ["Nb", "2b", 0, 0, 0.5], ["Rh", "2c", 0, 0.5, 0.25], ["Ir", "2d", 0, 0.5, 0.75]]}}, "values": {"formation_energy_eV_per_atom": -0.561, "energy_above_hull_meV_per_atom": 39, "cohesive_energy_eV_per_atom": 7.3, "band_gap_eV": 0.0, "states_at_fermi_level_per_eV_per_atom": 0.68, "unenhanced_sommerfeld_coefficient_mJ_per_K2_per_mol_of_atoms": 1.59, "density_g_per_cm3": 15.02, "volume_Å3_per_atom": 15.73, "magnetic_order": "none", "formation_energy_with_spin_orbit_eV_per_atom": -0.564, "band_gap_with_spin_orbit_eV": 0.0, "states_at_fermi_level_with_spin_orbit_per_eV_per_atom": 0.68, "dimensions_of_bonding": 3, "is_polar": false, "nearest_neighbours_Å": {"Nb–Rh": 2.79, "Ta–Ir": 2.79, "Ta–Rh": 2.79}, "neighbours": {"Ta": "4 Rh at 2.79 Å, 4 Ir at 2.79 Å and 4 Nb at 2.86 Å [cuboctahedron]", "Nb": "4 Rh at 2.79 Å, 4 Ir at 2.79 Å and 4 Ta at 2.86 Å [cuboctahedron]", "Rh": "4 Ta at 2.79 Å, 4 Nb at 2.79 Å and 4 Ir at 2.86 Å [cuboctahedron]", "Ir": "4 Ta at 2.79 Å, 4 Nb at 2.79 Å and 4 Rh at 2.86 Å [cuboctahedron]"}, "lowest_mixture_of_other_formulas": [{"formula": "TaRh2", "space_group": "I4_1/amd", "share_of_atoms": 0.375, "formation_energy_eV_per_atom": -0.633, "structure_is_from": "our own calculations"}, {"formula": "Ta2NbIr3", "space_group": "Imma", "share_of_atoms": 0.375, "formation_energy_eV_per_atom": -0.643, "structure_is_from": "Alexandria"}, {"formula": "Nb3Ir", "space_group": "Pm-3n", "share_of_atoms": 0.25, "formation_energy_eV_per_atom": -0.487, "structure_is_from": "the Materials Project"}], "energy_above_that_mixture_meV_per_atom": 39}, "notes_on_the_results": {"notes": ["No lower state came from starting with parallel or opposed spins. The first, coarse run had moments, which died in the relaxation."]}, "run_times": {"relaxation_and_ground_state": ["The learned potential PET-MAD, first guess at the structure, which DFT may not use (4 atoms): 9 s on 4 vCPUs (AMD EPYC).", "r²SCAN single point, 15 runs: from 8 s (4 atoms, 576 k-points, light settings) to 36 s (8 atoms, 288 k-points, spin-polarised, light settings) on 4 vCPUs, summing to 3.7 min.", "r²SCAN relaxation, 2 runs (4 atoms, 600 k-points, spin-polarised, 5 steps): 21 to 22 s each on 4 vCPUs (Intel Xeon).", "r²SCAN relaxation (4 atoms, 3,456 k-points, 5 steps): 15 s on 16 vCPUs (AMD EPYC).", "r²SCAN single point with band energies (4 atoms, 800 k-points, bands at 301 k-points): 21 s on 4 vCPUs (Intel Xeon).", "r²SCAN single point with density of states (4 atoms, 14×14×14 k-mesh): 24 s on 4 vCPUs (Intel Xeon).", "r²SCAN+SOC single point with density of states (4 atoms, 14×14×14 k-mesh): 24 s on 16 vCPUs (AMD EPYC).", "Together these used 32 vCPU-minutes."]}}